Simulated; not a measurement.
{"series": "Co on Si's site in different crystals, at a charge of +1, as a scatterer of heat", "what_changes": "the host, in order of its own conductivity", "about": "These values are gathered from the members' own records, and the series may have further members that aren't given here. A pair of members is compared in the methods that have both. The methods disagree on it if two put it in opposite orders, each by more than any stated margin, and it's otherwise too close to tell if one is within that margin. Signs are counted likewise. A percentage is null where the mean size is within the margin. Agreement between methods doesn't show that they're right.", "quantities": [{"quantity": "the thermal resistivity that 1e20 defects per cm³ add at 300 K, in m K/kW", "methods_and_checks": ["Each value is from VASP's force constants in that method, our T-matrix for one defect, and phono3py's Boltzmann equation, with our own sum over the three lowest branches. HSE06 and PBEsol take part of their force constants from r²SCAN, so the three aren't independent. Scattering by free carriers is left out, and for dopants that give them the measured added resistivity is typically four times r²SCAN's. For other impurities r²SCAN's is typically off by a factor of 1.6, either way. Both missed our pass mark of 1.5. Defects nearly always lower the conductivity, so the tally of signs says little here."], "members": [{"member": "Si", "r²SCAN": 5.27, "HSE06": 5.05, "PBEsol": 6.04}, {"member": "4H-SiC", "note": "It's at 2b (0.3333, 0.6667, 0.25).", "r²SCAN": 2.11, "HSE06": 2.0, "PBEsol": 2.29}, {"member": "3C-SiC", "r²SCAN": 1.91, "HSE06": 1.85, "PBEsol": 2.12}], "agreement": {"all methods": {"on_each_member's_sign": {"agree": 3, "disagree": 0}, "on_each_pair's_order": {"agree": 3, "disagree": 0}}, "HSE06 against r²SCAN": {"on_each_member's_sign": {"agree": 3, "disagree": 0}, "on_each_pair's_order": {"agree": 3, "disagree": 0}, "mean_difference": -0.13, "mean_absolute_difference_as_percent_of_the_mean_size": 4.2, "mean_absolute_difference_in_changes_between_members_as_percent_of_their_mean_size": 4.8}, "PBEsol against r²SCAN": {"on_each_member's_sign": {"agree": 3, "disagree": 0}, "on_each_pair's_order": {"agree": 3, "disagree": 0}, "mean_difference": 0.387, "mean_absolute_difference_as_percent_of_the_mean_size": 12.5, "mean_absolute_difference_in_changes_between_members_as_percent_of_their_mean_size": 17.6}}}, {"quantity": "the fall in the conductivity, as a mean over directions, at 300 K with 1e20 defects per cm³, in per cent", "methods_and_checks": ["Each value is from VASP's force constants in that method, our T-matrix for one defect, and phono3py's Boltzmann equation, with our own sum over the three lowest branches. HSE06 and PBEsol take part of their force constants from r²SCAN, so the three aren't independent. Scattering by free carriers is left out, and for dopants that give them the measured added resistivity is typically four times r²SCAN's. For other impurities r²SCAN's is typically off by a factor of 1.6, either way. Both missed our pass mark of 1.5. Defects nearly always lower the conductivity, so the tally of signs says little here."], "members": [{"member": "Si", "r²SCAN": 45.6, "HSE06": 45.8, "PBEsol": 43.5}, {"member": "4H-SiC", "note": "It's at 2b (0.3333, 0.6667, 0.25).", "r²SCAN": 46.6, "HSE06": 47.6, "PBEsol": 48.8}, {"member": "3C-SiC", "r²SCAN": 47.7, "HSE06": 48.9, "PBEsol": 49.6}], "agreement": {"margin": 1.0, "all methods": {"on_each_member's_sign": {"agree": 3, "disagree": 0}, "on_each_pair's_order": {"agree": 1, "disagree": 0, "too_close_to_tell": 2}}, "HSE06 against r²SCAN": {"on_each_member's_sign": {"agree": 3, "disagree": 0}, "on_each_pair's_order": {"agree": 2, "disagree": 0, "too_close_to_tell": 1}, "mean_difference": 0.8, "mean_absolute_difference_as_percent_of_the_mean_size": 1.7, "mean_absolute_difference_in_changes_between_members_as_percent_of_their_mean_size": 47.6}, "PBEsol against r²SCAN": {"on_each_member's_sign": {"agree": 3, "disagree": 0}, "on_each_pair's_order": {"agree": 1, "disagree": 0, "too_close_to_tell": 2}, "mean_difference": 0.667, "mean_absolute_difference_as_percent_of_the_mean_size": 4.4, "mean_absolute_difference_in_changes_between_members_as_percent_of_their_mean_size": 204.8}}}, {"quantity": "the guest's mean stiffness against being moved alone, as a change in per cent from that of the atom that it replaces", "methods_and_checks": ["Each value is from VASP's force constants in that method, our T-matrix for one defect, and phono3py's Boltzmann equation, with our own sum over the three lowest branches. HSE06 and PBEsol take part of their force constants from r²SCAN, so the three aren't independent. Scattering by free carriers is left out, and for dopants that give them the measured added resistivity is typically four times r²SCAN's. For other impurities r²SCAN's is typically off by a factor of 1.6, either way. Both missed our pass mark of 1.5."], "members": [{"member": "Si", "r²SCAN": -4.0, "HSE06": -11.0, "PBEsol": 2.0}, {"member": "4H-SiC", "note": "It's at 2b (0.3333, 0.6667, 0.25).", "r²SCAN": -18.0, "HSE06": -16.0, "PBEsol": -18.0}, {"member": "3C-SiC", "r²SCAN": -18.0, "HSE06": -16.0, "PBEsol": -18.0}], "agreement": {"margin": 2.0, "all methods": {"on_each_member's_sign": {"agree": 2, "disagree": 0, "too_close_to_tell": 1}, "on_each_pair's_order": {"agree": 2, "disagree": 0, "too_close_to_tell": 1}}, "HSE06 against r²SCAN": {"on_each_member's_sign": {"agree": 3, "disagree": 0}, "on_each_pair's_order": {"agree": 2, "disagree": 0, "too_close_to_tell": 1}, "mean_difference": -1.0, "mean_absolute_difference_as_percent_of_the_mean_size": 27.5, "mean_absolute_difference_in_changes_between_members_as_percent_of_their_mean_size": 64.3}, "PBEsol against r²SCAN": {"on_each_member's_sign": {"agree": 2, "disagree": 0, "too_close_to_tell": 1}, "on_each_pair's_order": {"agree": 2, "disagree": 0, "too_close_to_tell": 1}, "mean_difference": 2.0, "mean_absolute_difference_as_percent_of_the_mean_size": 15.0, "mean_absolute_difference_in_changes_between_members_as_percent_of_their_mean_size": 42.9}}}]}